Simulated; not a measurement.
{"formula": "Ir2ZnGa2", "space_group": "P4/mbm", "property": "Bader charges", "method": {"name": "r²SCAN, with Bader's analysis of the density", "program": "our DFT code", "known_error": "In our tests on over 100 crystals, our DFT code's and VASP's mean charges of an element differed by 0.01 e in the median, and by about 0.3 e at most, in perchlorates, where our DFT code's match a calculation with all the electrons."}, "notes": ["A Bader charge is not an oxidation state: in a salt it's usually smaller, and in an alloy it also counts how the atoms share the space.", "Our own script averages the atoms' charges, and gives any maximum of the density on a bond between two like atoms of a non-metal or metalloid to those atoms.", "Electrons between the atoms, as in an electride, count as an atom's unless the density has a maximum there.", "The values leave out spin–orbit coupling."], "structure": {"cell": {"a": 7.093, "c": 2.955}, "sites": [["Ir", "4g", 0.1533, 0.6533, 0], ["Zn", "2a", 0, 0, 0], ["Ga", "4h", 0.3545, 0.8545, 0.5]], "relaxed_in": "r²SCAN", "starting_structure": "a calculated one from the Alexandria database"}, "values": {"mean_charges_e": {"Ir": -1.0, "Zn": 0.52, "Ga": 0.74}, "mean_basin_volumes_Å3": {"Ir": 19.5, "Zn": 13.2, "Ga": 11.0}}, "ground_state": {"method": "r²SCAN", "program": "our DFT code", "energy_above_hull_meV_per_atom": 66, "magnetic_order": "none"}, "run_times": {"this_property": ["Our DFT code, r²SCAN single point with Bader charges (10 atoms, 550 k-points): 38 s on 4 vCPUs (AMD EPYC)."]}}